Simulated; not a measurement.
{"formula": "TeSe", "space_group": "P1", "property": "lattice thermal conductivity", "of": {"temperature_K": 300}, "method": {"name": "the phonons' Boltzmann equation with three-phonon, four-phonon and isotope scattering, and wave-like tunnelling between branches, on forces from r²SCAN+rVV10", "program": "The DFT code, phono3py 4.13 and FourPhonon 1.3, with our own scripts for the force constants", "known_error": "In our test of r²SCAN+rVV10 near 300 K on 14 crystals of layers or chains, and none of molecules, it was typically a factor of 1.4 from the measured value, and mostly too high."}, "notes": ["Te and Se are ordered here on sites with like surroundings, over which a real sample may mix them at random. The conductivity is the ordered model's. Scattering by disorder is left out, so the disordered alloy's may be several times lower, above all where it mixes unlike masses.", "The conductivity is a mean over directions, for the perfect lattice as it is at 0 K, whether or not that survives to this temperature.", "The force constants were fitted to the forces in 296 randomly displaced supercells, with Born charges found by perturbation theory with r²SCAN.", "Across weak bonds the value is the least sure: in three layered crystals, other random supercells moved it by 11 to 24%, and the ratio of the best direction to the worst by up to 37%.", "The strongest bonds set the cubic forces' share, which says little of a loosely held atom.", "The carriers' medians are weighted by the heat that each mode carries, and that of the free path needn't be the product of the other two. These medians follow whichever modes still carry the heat, so more scattering can raise them.", "The carriers' speed along a direction is only its part that way, and the figures that name no direction are of the mean.", "Branches are counted from the lowest at each wavevector.", "The phonons' mesh has 2,023 wavevectors, and a listed mode's share of the heat is that of all its equivalent wavevectors together. The modes nearest Γ also stand for the longer waves that the mesh misses, so their shares, and those of the lowest frequencies, depend on the mesh.", "Tunnelling between branches is in the conductivity, and is left out of the shares of the heat and of the medians.", "The grains' walls are taken to scatter every phonon. The values by axis within one grain have the bulk crystal's tunnelling.", "An element's sites are numbered in the order in which the structure lists them.", "Wavevectors q are in the reciprocal axes of the conventional cell.", "The values leave out spin–orbit coupling.", "The remaining notes are on the crystal's structure and ground state.", "Without spin–orbit coupling, a narrow gap in r²SCAN+rVV10 of a compound of Sb, Te, Hg or Tl can be too wide as well as too narrow.", "With spin–orbit coupling a gap in r²SCAN+rVV10 is usually too narrow, so it needn't be nearer the real one than the gap without."], "values": {"conductivity_W_per_m_K": 1.6, "conductivity_by_axis_W_per_m_K": {"a": 1.3, "b": 1.1, "c": 2.5}, "principal_conductivities_W_per_m_K": [0.93, 1.3, 2.5], "isotopically_pure_conductivity_W_per_m_K": 1.6, "conductivity_in_100_nm_grains_W_per_m_K": 1.2, "conductivity_by_axis_within_one_100_nm_grain_W_per_m_K": {"a": 1.0, "b": 0.9, "c": 1.8}, "frequency_below_which_heat_is_carried_in_100_nm_grains_cm-1": {"50%": 35, "90%": 58}, "percent_of_heat_by_the_lowest_three_branches_in_100_nm_grains": 73, "lattice_thermal_diffusivity_mm2_per_s": 1.2, "isochoric_heat_capacity_MJ_per_m3_K": 1.34, "heat_carriers": {"median_free_path_nm": 22, "median_speed_km_per_s": 1.7, "median_lifetime_ps": 11, "percent_of_heat_capacity_that_carries_half_the_heat": 1.5}, "heat_carriers_along_the_best_direction": {"median_speed_km_per_s": 1.6, "median_lifetime_ps": 13, "percent_of_heat_capacity_that_carries_half_the_heat": 0.74}, "heat_carriers_along_the_worst_direction": {"median_speed_km_per_s": 0.92, "median_lifetime_ps": 10, "percent_of_heat_capacity_that_carries_half_the_heat": 1.3}, "frequency_below_which_heat_is_carried_cm-1": {"50%": 30, "90%": 54}, "percent_of_heat_by_frequency_cm-1": {"0 to 10": 8, "10 to 20": 18, "20 to 30": 23, "30 to 40": 22, "40 to 50": 15, "50 to 60": 7, "60 to 70": 1, "70 to 80": 0, "over 80": 5}, "percent_of_heat_by_branch": {"1": 26, "2": 25, "3": 27, "4": 7, "5": 7, "6": 3, "7 to 18": 5}, "modes_that_carry_the_most_heat": [{"branch": 3, "at": "q = (0, 0, 1/7)", "equivalent_wavevectors": 2, "frequency_cm-1": 15, "speed_km_per_s": 3.5, "lifetime_ps": 150, "percent_of_heat": 4.5}, {"branch": 2, "at": "q = (1/17, 0, 0)", "equivalent_wavevectors": 2, "frequency_cm-1": 9, "speed_km_per_s": 2.6, "lifetime_ps": 71, "percent_of_heat": 1.4}, {"branch": 2, "at": "q = (0, 1/17, 0)", "equivalent_wavevectors": 2, "frequency_cm-1": 9, "speed_km_per_s": 2.6, "lifetime_ps": 65, "percent_of_heat": 1.3}, {"branch": 3, "at": "q = (1/17, 0, 1/7)", "equivalent_wavevectors": 2, "frequency_cm-1": 21, "speed_km_per_s": 3.3, "lifetime_ps": 43, "percent_of_heat": 1.1}, {"branch": 3, "at": "q = (0, 1/17, 0)", "equivalent_wavevectors": 2, "frequency_cm-1": 14, "speed_km_per_s": 3.0, "lifetime_ps": 38, "percent_of_heat": 1.0}, {"branch": 3, "at": "q = (0, 1/17, 1/7)", "equivalent_wavevectors": 2, "frequency_cm-1": 20, "speed_km_per_s": 3.1, "lifetime_ps": 41, "percent_of_heat": 1.0}, {"branch": 3, "at": "q = (1/17, 1/17, −1/7)", "equivalent_wavevectors": 2, "frequency_cm-1": 22, "speed_km_per_s": 3.4, "lifetime_ps": 34, "percent_of_heat": 0.9}, {"branch": 3, "at": "q = (0, 0, 2/7)", "equivalent_wavevectors": 2, "frequency_cm-1": 30, "speed_km_per_s": 3.3, "lifetime_ps": 37, "percent_of_heat": 0.8}], "heat_capacity_weighted_anharmonic_linewidth_percent_of_frequency": 2.4, "cubic_forces_at_classical_thermal_displacements_percent_of_harmonic": 20, "four_phonon_percent_of_heat_carrying_phonons_scattering": 7, "tunnelling_percent_of_conductivity": 4}, "structure": {"cell": {"a": 4.314, "b": 4.361, "c": 10.986, "alpha": 89.07, "beta": 89.46, "gamma": 61.12}, "sites": [["Te", "1a", 0, 0, 0], ["Te", "1a", 0.0043, 0.9924, 0.5149], ["Te", "1a", 0.7362, 0.7229, 0.336], ["Se", "1a", 0.5047, 0.2229, 0.1666], ["Se", "1a", 0.504, 0.23, 0.6816], ["Se", "1a", 0.7339, 0.7725, 0.8357]], "relaxed_in": "r²SCAN+rVV10", "starting_structure": "a calculated one from the Materials Project"}, "ground_state": {"method": "r²SCAN+rVV10", "program": "dft", "energy_above_hull_meV_per_atom": 2, "magnetic_order": "none"}, "notes_on_the_results": {"notes": ["The direction of the lowest principal value lies 19° from the normal to a and c.", "The conductivity would be 8% higher without four-phonon scattering, and 1% lower in the relaxation-time approximation.", "Our own correction for the longest sound waves, which phono3py's mesh samples poorly, gives 9% of the conductivity.", "Tunnelling isn't calculated again for the mean values without four-phonon scattering, with one isotope of each element and in grains, but is held at 0.07 W/(m K).", "By the fitted force constants, the lowest optical mode at Γ is 43 cm⁻¹, moving the atoms mostly along a, with 76% of its kinetic energy on Te (32% on Te1 and 28% on Te2) and 24% on Se (11% on Se3); and the lowest mode of the waves that double the cell, at q = (0, 0, 1/2), is 27 cm⁻¹, moving the atoms mostly along b, with 81% of its kinetic energy on Te (43% on Te3 and 33% on Te2) and 19% on Se (14% on Se1). Under 40 cm⁻¹ the fit can be off by tens of cm⁻¹, and can hide a weak instability.", "A separate calculation of its harmonic spectrum, by frozen waves, found no imaginary mode at its own wavevectors."]}, "run_times": {"this_property": ["Drawing of randomly displaced supercells: 1 s on 4 vCPUs (AMD EPYC).", "r²SCAN+rVV10 single point, 190 runs: from 8 s (30 atoms, 8 k-points) to 53 s (30 atoms, 36 k-points) on 16 vCPUs, summing to 40 min.", "r²SCAN+rVV10 single point, 110 runs: from 17 s (18 atoms, 16 k-points) to 43 s (18 atoms, 18 k-points) on 4 vCPUs (AMD EPYC), summing to 48 min.", "r²SCAN DFPT permittivity and Born charges with their ground state (6 atoms, 252 k-points, further k-points of its own for the field's response): 2.3 min on 16 vCPUs (AMD EPYC).", "phono3py and FourPhonon, phonon Boltzmann transport with three-phonon scattering and randomly sampled four-phonon processes, after a fit of force constants to given forces (6 atoms, 2,023 three-phonon q-points): 8.0 min on 16 vCPUs (AMD EPYC).", "Together these used 17 vCPU-hours."]}}